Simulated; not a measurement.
{"property": "capture of carriers at a defect's level", "host": "rutile GeO₂", "formula": "GeO2", "space_group": "P4_2/mnm", "defect": "Ni on a site of Ge", "symbol": "Ni_Ge", "level": "(0/-1)", "series": ["Capture at the levels of Ni_Ge in rutile GeO₂", "Capture at the (0/-1) level of Ni_Ge in rutile GeO₂, alone and with a neighbouring defect", "Capture at the (0/-1) level of defects on a site of Ge in rutile GeO₂", "Capture at the (0/-1) level of Ni on a cation's site, in several hosts"], "method": "Every value is calculated by DFT, and not measured, in our plane-wave PAW DFT code. Each is under its method's name: the screened hybrid HSE06; DD-r²SCAN, which is r²SCAN with a share of 1/ε∞ = 0.249 of unscreened exact exchange; the middle-range hybrid HISS; or plain r²SCAN, whose gap is too narrow. The cell has 144 sites, on r²SCAN's lattice, with one mean-value k-point and smooth cutoffs centred on 510 eV (HSE06 and HISS) and 540 eV (DD-r²SCAN and r²SCAN). Each charge's start came from a search of many sites, shapes and spins in r²SCAN and HSE06. HSE06 relaxed those starts. To find two states that a downhill path joins, one charge's structure is then given the other charge and relaxed. Each method relaxed both states at those spins, and followed each along the line through the minima, with closed shells kept unpolarised. Lower electronic states were searched for at both minima's structures, and not at the other points. The points take a looser SCF tolerance than the default, which moved a test's energy by under 0.2 meV. Where the carrier leaves its orbital on the defect, the difference of the two curves is extended as a straight line. Levels have Kumagai and Oba's correction (Phys. Rev. B 89, 195205), and count from that method's own band edges. The ions beyond the cell are added, as a second vibration that a point charge displaces, to the relaxation energies, Huang–Rhys factors, light, barriers and cross-sections. Cross-sections follow Alkauskas, Yan and Van de Walle (Phys. Rev. B 90, 075202), on each method's anharmonic curves. All take HSE06's electron–phonon coupling with the bands within 26 meV of the edge, uncorrected for the cell's charge, and a point charge's Sommerfeld factor at HSE06's harmonic mean mass. That analysis is by our own code. There is no spin–orbit coupling, dispersion term, vibrational entropy or narrowing of the gap by vibrations.", "lab_check": {"result": "This kind missed most of the marks that were set before it was compared with measurements. Only its levels passed. The figures are HSE06's, mostly for Si, Ge and GaN, and no gate oxide or silicon nitride was checked.", "levels": "Passed in HSE06 and DD-r²SCAN, and missed in the other two. 55 of 57 were found, and missed by 0.13 eV on average (10% of the gap), and by up to 0.67. DD-r²SCAN's missed by 0.13, HISS's by 0.18 and r²SCAN's by 0.28. Differences within a host missed by 0.14 eV, which is 90% of their mean size, though those over 0.2 eV had the right sign in 93% of pairs. The only three in oxides (Ga₂O₃ and ZnO) were all about 0.4 eV too shallow (34 to 71% of their depth). HSE06's gaps of GaN and AlN are 8% too narrow, and the other hybrids' 5 to 16% too wide. Oxides' gaps may be further off.", "relaxation_energies": "Missed. 20 were too large by 0.17 eV on average (53% of the measured mean), as an offset and not a factor, and the other hybrids' were larger still. In GaN about 0.07 eV of that comes from how the measured ones are defined. Changes within a host were good to 28%, and those over 0.1 eV had the right sign in 96% of pairs. Ten phonon energies were 37% too low, largely as they leave out the ions beyond the cell.", "light": "Missed. All 16 energies were too low, by 0.45 eV on average (17%; DD-r²SCAN's missed by 12% and HISS's by 11%) and by up to 1.3 in ZnO, though changes over 0.2 eV within a host all had the right sign. Ten widths in GaN were within 11% on average, but their order was unreliable.", "cross_sections": "Missed badly. 30 of 44 got a value. The 16 that release under three times their relaxation energy were off by a median factor of 10, and by up to 10⁵. The other 14 were off by a median factor of about 6,000, and by up to 10¹⁰ or more, nearly all too low, as were all 7 at attractive centres.", "barriers": "Missed. The cross-sections' own had a value for only 11, which missed by 0.02 eV on average, or as much as their size. Of the 16 classical barriers on the curves, 8 were under 0.1 eV, and the rest were 0.12 to 2.3 eV. So a high barrier or a small cross-section here doesn't show that the real capture is slow."}, "known_error": "A random sample, of 69 levels of 25 defects, was repeated in HSE06 in a cell about twice as large, at one k-point. In gaps over 2 eV the levels moved by 0.3% of the gap on average, the relaxation energies by 1.5% of their mean and the barriers by 5% of theirs. In narrower gaps those were 1.3%, 7% and 27%, the last mostly in a few cases. Cross-sections typically moved under twofold, but at worst by over 10⁵ (in Ge). By the later, fuller set of those repeats, about one in nine distances between the minima, and one in seven Huang–Rhys factors, moved by 10% or more. Searching 26 crossings in all coordinates changed their barriers by about 20% of their mean, and lowered 5 by over 0.1 eV. In a small cell, VASP's HSE06 repeated 172 sums of the two relaxation energies to 0.3% of their mean in the wider gaps, and to 0.5% in the narrower. In one more it ended in another electronic state, and was 55% higher. A barrier that rests on an extended curve is rough. Searching 47 defects again, with three times the random moves, found a state that was over 0.1 eV lower at 5 of their 154 stable charges (3%), all in oxides.", "definitions": "Q is the mass-weighted distance along the straight line from the higher charge's minimum (x = 0) to the lower's (x = 1). A charge's relaxation energy is its energy at the other's structure above its own minimum. Its phonon energy is from the cell's curvature along Q about that minimum, and its Huang–Rhys factor counts the phonons in its relaxation. A barrier on the curves is the least classical energy at which the two states meet, with the carrier at its band's edge. Tunnelling or a crossing off the line can make a real activation energy far lower, and a repulsive centre's field adds to it. Marcus's is (released − λ)²/4λ, for the mean relaxation energy λ, where the two are within twofold. A capture is inverted if it releases more than the final charge's relaxation energy. Light's energies are vertical ones, between the level and that band's edge. They're given where they lie in the gap and both charges keep the carrier on the defect, and don't show that it glows. A width is at half height, for a Gaussian. It takes one vibration along the line for all those in the cell, and so is narrower than they would give wherever soft and stiff ones both take part. A cross-section is for direct capture by many phonons alone, into one final structure, and is the coefficient over √(3kT/m), with the density-of-states mass. It leaves out capture through excited or hydrogen-like states, other vibrations, Auger capture and light, so a real one can be far larger. The carrier is taken to be in its band, though many oxides trap holes by themselves. A host's atom between the sites, with an empty site beside it, has sometimes just swung aside by about 1 Å, with its bonds whole. A small v is a vacancy.", "band_gap_eV": {"HSE06": 3.77, "DD-r²SCAN": 5.0, "HISS": 5.04, "r²SCAN": 2.5}, "level_above_valence_band_eV": {"HSE06": 1.16, "DD-r²SCAN": 1.41, "HISS": 1.39, "r²SCAN": 0.88}, "distance_between_the_minima_u½Å": {"HSE06": 1.2, "DD-r²SCAN": 1.25, "HISS": 1.28, "r²SCAN": 1.1}, "longest_move_of_an_atom_Å": {"HSE06": 0.12, "DD-r²SCAN": 0.13, "HISS": 0.13, "r²SCAN": 0.11}, "part_of_each_relaxation_energy_from_ions_beyond_the_cell_eV": 0.32, "states": [{"charge": 0, "net_spin_μB": 0, "structure_in_HSE06": "One Ni lies on a 6-fold site of Ge, with 6 O at 1.86 to 1.88 Å.", "relaxation_energy_eV": {"HSE06": 0.94, "DD-r²SCAN": 1.0, "HISS": 1.04, "r²SCAN": 0.82}, "phonon_energy_meV": {"HSE06": 61, "DD-r²SCAN": 62, "HISS": 62, "r²SCAN": 60}, "Huang_Rhys_factor": {"HSE06": 14.0, "DD-r²SCAN": 15.0, "HISS": 15.0, "r²SCAN": 12.0}}, {"charge": -1, "net_spin_μB": 1, "structure_in_HSE06": "One Ni lies on a 6-fold site of Ge, with 6 O at 1.88 to 2.00 Å.", "relaxation_energy_eV": {"HSE06": 1.0, "DD-r²SCAN": 1.07, "HISS": 1.11, "r²SCAN": 0.88}, "phonon_energy_meV": {"HSE06": 62, "DD-r²SCAN": 63, "HISS": 63, "r²SCAN": 62}, "Huang_Rhys_factor": {"HSE06": 14.0, "DD-r²SCAN": 15.0, "HISS": 16.0, "r²SCAN": 13.0}}], "electron_capture": {"reaction": "Ni_Ge(0) + e⁻ → Ni_Ge(-1)", "centre": "neutral", "energy_released_eV": {"HSE06": 2.61, "DD-r²SCAN": 3.59, "HISS": 3.65, "r²SCAN": 1.62}, "barrier_rests_on_an_extended_curve_in": "HSE06, DD-r²SCAN, HISS and r²SCAN", "Marcus's_barrier_eV": {"HSE06": 0.7, "DD-r²SCAN": 1.58, "HISS": 1.54, "r²SCAN": 0.17}, "emitted_light_eV": {"HSE06": 1.61, "DD-r²SCAN": 2.52, "HISS": 2.54, "r²SCAN": 0.74}, "its_width_at_0_K_eV": {"HSE06": 0.64, "DD-r²SCAN": 0.66, "HISS": 0.67}, "absorbed_light_that_frees_the_carrier_eV": {"HSE06": 3.55, "DD-r²SCAN": 4.59, "HISS": 4.69, "r²SCAN": 2.45}, "direct_multiphonon_cross_section_at_300_K_cm²": {"HSE06": 7.3e-21, "DD-r²SCAN": "under 1e-24", "HISS": "under 1e-24", "r²SCAN": 1.5e-17}, "in_HSE06": {"coupling_eV_per_u½Å": 0.015, "coupling_taken_at": "Ni_Ge(-1)", "Sommerfeld_factor_at_300_K": 1.0, "coefficient_at_300_K_cm³_per_s": 1.6e-13, "cross_section_cm²": {"150 K": 4.4e-21, "450 K": 2.2e-20}, "its_activation_energy_near_300_K_eV": 0.05}}, "hole_capture": {"reaction": "Ni_Ge(-1) + h⁺ → Ni_Ge(0)", "centre": "attractive", "energy_released_eV": {"HSE06": 1.16, "DD-r²SCAN": 1.41, "HISS": 1.39, "r²SCAN": 0.88}, "barrier_on_the_curves_eV": {"HSE06": 0.01, "DD-r²SCAN": 0.04, "HISS": 0.03, "r²SCAN": 0.0}, "Marcus's_barrier_eV": {"HSE06": 0.01, "DD-r²SCAN": 0.03, "HISS": 0.02, "r²SCAN": 0.0}, "emitted_light_eV": {"HSE06": 0.22, "DD-r²SCAN": 0.41, "HISS": 0.35, "r²SCAN": 0.06}, "absorbed_light_that_frees_the_carrier_eV": {"HSE06": 2.16, "DD-r²SCAN": 2.48, "HISS": 2.5, "r²SCAN": 1.76}, "doubts_on_the_cross_section": "The coupling along the line is very weak, as it is where symmetry forbids it, so other vibrations, or a band just past the edge, may carry the capture. An attractive centre often captures much faster through its hydrogen-like states.", "direct_multiphonon_cross_section_at_300_K_cm²": {"HSE06": 1e-20, "DD-r²SCAN": 6.1e-21, "HISS": 8e-21, "r²SCAN": 1.2e-20}, "its_range_among_the_hybrids_in_decades": 0.2, "in_HSE06": {"coupling_eV_per_u½Å": 0.0, "coupling_taken_at": "Ni_Ge(0)", "Sommerfeld_factor_at_300_K": 14.0, "coefficient_at_300_K_cm³_per_s": 1.1e-13, "cross_section_cm²": {"150 K": 2e-20, "450 K": 6.8e-21}, "its_activation_energy_near_300_K_eV": -0.03}}, "agreement_between_methods": {"the_level_lies": {"in the gap's lower half": "HSE06, DD-r²SCAN, HISS and r²SCAN"}, "the_lower_barrier_on_the_curves_is": {"the hole's": "HSE06, DD-r²SCAN, HISS and r²SCAN"}, "the_electron's_capture_is": {"inverted": "HSE06, DD-r²SCAN, HISS and r²SCAN"}, "the_hole's_capture_is": {"inverted": "HSE06, DD-r²SCAN, HISS and r²SCAN"}, "range_of_λ_among_the_hybrids_as_percent_of_its_mean": 10}, "atoms_in_HSE06": {"orbital_that_takes_the_carrier": "By Löwdin's projections at x = 0.5 and one k-point, which can make like atoms differ, it has 51% on Ni1 (mostly d), 13% on O5 (mostly p) and 13% on O6 (mostly p), and 1% on the half of the atoms that is furthest from the defect.", "bonds_and_near_distances_that_change_most_Å_from_0_to_-1": ["O5–Ni1 1.877 → 1.998", "O6–Ni1 1.877 → 1.998", "O7–Ge3 1.940 → 1.862", "O8–Ge3 1.940 → 1.862", "Ge2–O5 1.888 → 1.814", "O6–Ge1 1.888 → 1.814"], "columns": "atom | place at x = 0, in Å from the defect's middle | move to x = 1, in Å | moments at x = 0 and 1, in μB | Bader charges likewise", "about_those_places": "The cell is periodic, and some of these atoms lie nearer to each other, or to the defect's middle, by their images in the next cell than by these places."}, "curves_in_HSE06": {"columns": "x | Q in u½Å | the cell's energy in eV above its own minimum, of Ni_Ge(0) | of Ni_Ge(-1). Brackets mark a point that the curve leaves out, as one charge's electrons are changing their state there or before it, and a dash one that wasn't obtained.", "points": ["-1.90 | -2.29 | 2.625 | –", "-1.43 | -1.72 | 1.418 | –", "-0.96 | -1.15 | 0.612 | (2.274)", "-0.47 | -0.57 | 0.145 | 1.474", "0.00 | 0.00 | 0.000 | 0.673", "0.25 | 0.30 | 0.039 | 0.378", "0.50 | 0.60 | 0.156 | 0.168", "0.75 | 0.90 | 0.348 | 0.042", "1.00 | 1.20 | 0.615 | 0.000", "1.46 | 1.75 | 1.295 | 0.141", "2.43 | 2.92 | 3.569 | 1.406", "2.94 | 3.53 | (5.027) | 2.609"]}, "host_crystal": {"primitive_cell_Å": ["0.0000 0.0000 2.8701", "4.4116 0.0000 0.0000", "0.0000 4.4116 0.0000"], "supercell_matrix": [[3, 0, 2], [-3, 2, 0], [-3, 0, 2]], "nearest_image_Å": 12.3, "means_over_directions_in_r²SCAN": {"optical_permittivity": 4.02, "static_permittivity": 13.1, "mean_longitudinal_optical_phonon_meV": 91}, "masses_of_one_band_and_valley_in_HSE06": {"electron": {"density_of_states": 0.27, "harmonic_mean": 0.27}, "hole": {"density_of_states": 1.3, "harmonic_mean": 1.3}}}, "run_times": ["HSE06 relaxation and search for lower electronic states in our DFT code, 3 runs (144 atoms): 26 to 35 s each on one H100.", "HSE06 in our DFT code: both charges' relaxations, the points of both curves, and the searches for lower electronic states (144 atoms): 176 s on one H100.", "HSE06 relaxation of the perfect supercell, and band edges in the primitive cell, in our DFT code (144 atoms): 15 s on one H100.", "HSE06 electron–phonon couplings with the band edges in our DFT code (144 atoms): 115 s on one H100.", "DD-r²SCAN in our DFT code: both charges' relaxations, the points of both curves, and the searches for lower electronic states (144 atoms): 279 s on one H100.", "DD-r²SCAN relaxation of the perfect supercell, and band edges in the primitive cell, in our DFT code (144 atoms): 16 s on one H100.", "HISS in our DFT code: both charges' relaxations, the points of both curves, and the searches for lower electronic states (144 atoms): 292 s on one H100.", "HISS relaxation of the perfect supercell, and band edges in the primitive cell, in our DFT code (144 atoms): 26 s on one H100.", "r²SCAN in our DFT code: both charges' relaxations, the points of both curves, and the searches for lower electronic states (144 atoms): 653 s on 32 vCPUs (AMD EPYC 9755).", "r²SCAN relaxation of the perfect supercell, and band edges in the primitive cell, in our DFT code (144 atoms): 33 s on 32 vCPUs (Intel Xeon)."]}